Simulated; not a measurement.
{"property": "binding of a point defect to a dislocation", "host": "SiC", "host_structure": "4H", "dislocation": "basal 90° Shockley partial", "burgers_vector": "1/3⟨1-100⟩, 1.78 Å long", "line": "⟨11-20⟩", "glide_plane": "(0001)", "core": "Si core", "form": "glide set, with the double-period reconstruction", "defect": "Cu in place of Si", "series": ["Substitutes for Si, and its vacancy, at the basal 90° Shockley partial (Si core; double period) in 4H-SiC, by defect", "Cu in place of Si at the dislocations of 4H-SiC, by dislocation"], "definition": "The defect's energy in the perfect crystal less that at its best place found at the core, each over the same cell without it, so that a positive value means attraction. The defect is defined by the atoms added and removed, and may take any shape. The main value has the Fermi level at the middle of each method's own gap, and on each side the charge that HSE06 makes stable there, among those found. The cores' own bands keep their filling.", "cell": "A periodic cell of 896 atoms, 12.3 Å long along the line, has two straight dislocations of opposite sign, joined by a ribbon of single Shockley stacking fault. Each lies 19 Å from the nearest other, and the cell was strained to cancel its mean stress, except along the line. The two cores are chemically unlike. One dislocation takes the defect.", "method": "Plane-wave PAW DFT in our DFT code, at 0 K, with no vibrations or spin–orbit coupling. Every run has a cutoff of 330 eV (the middle of its fade, and below the program's default for many elements) and Gaussian smearing of 0.01 eV. r²SCAN relaxed the structures, at its own lattice. The values in HSE06 and a dielectric-dependent r²SCAN hybrid (15.1% exact exchange, which is 1/ε∞ in r²SCAN) are single points on those. Each supercell's energy follows our DFT code's search for lower electronic states, magnetic ones included. The reference is a perfect supercell of 896 atoms with the same length along the line. Forces are under 0.02 eV/Å, at the k-point (¼, ¼, ¼). Charged cells have Kumagai and Oba's correction, with r²SCAN's static permittivity (a mean of 10.0), and the two cells are aligned by the potential at the atoms farthest from the cores. A charge counts only where our own test finds its carriers bound to the defect, and not spread through the cell or along a core. A carrier that only a hybrid's own relaxation would trap is missed.", "search": "At the core the learned potential PET-MAD made 64 relaxations, from unlike sites and from random leaps. At each charge of the main search another learned potential relaxed 44 starts. DFT relaxed 27 structures: the lowest of those and some sites picked for their strain or bonding, and at other charges its own lowest and some with a bond opened. The perfect crystal was searched likewise, with 15 in DFT.", "known_errors": "This kind of calculation missed its small check against measurements. In Si, r²SCAN binds neutral O 44% and neutral B 90% more strongly than measured, and neutral Au 53% more weakly, though measurements average over sites. A weaker check of sites, mostly against images of nitride alloys, passed with 9 of 10: in eight cases in GaN, AlN and diamond (four from one experiment) r²SCAN puts the solute on the observed side of the core, as its size alone would, and in GaN it picks the dislocation that gathers more Al, but not the one that gathers more Mg. Binding energies in other hosts, and the charge levels, are unchecked. In 15 repeats, a cell with 1.8 times the atoms changed r²SCAN's binding by 0.025 eV (3%) on average, and by up to 0.08 eV (20%) for a charged dopant in GaAs. In 5, a longer line changed it by 0.016 eV (1%) on average. In 29 random cases, two searches from different seeds, one twice as wide and neither with exchanges of atoms, gave main values within 0.05 eV in 25. For a vacancy and an interstitial in SiC they differed by 0.6 and 0.7 eV (19 and 66%). In 6 cases the energy at some charge differed by over 0.1 eV, so the other charges and the levels are less sure. On 67 bindings in 14 semiconductors, r²SCAN in VASP differed by 0.024 eV (2%) on average, and at most by 0.18 eV (43%), for Cu in InP. That leaves out five in which VASP ended in another spin state, and those in which it gave no value. In 58 tests of r²SCAN, PBEsol and RPBE on small cells, these settings gave forces within 0.5% of those at 600 eV with the default cores.", "doubts": ["Some of these results are doubtful; see the notes after them."], "charge": {"at_the_core": 0, "in_the_perfect_crystal": -1}, "binding_energy_eV": {"r²SCAN": 2.45, "HSE06": 2.64, "dielectric-dependent r²SCAN hybrid": 2.55}, "agreement": "All find attraction. They span 0.19 eV, or 7% of their mean size.", "by_charge": {"+3": {"r²SCAN at the core": "3 C at 1.90–1.98 Å, 0.0 μB, but not stable while the clean core is neutral, so the core itself may hold these carriers", "r²SCAN in the perfect crystal": "leaves holes in a band"}, "+2": {"r²SCAN at the core": "3 C at 1.91–1.98 Å, 1.0 μB", "r²SCAN in the perfect crystal": "not calculated"}, "+1": {"r²SCAN at the core": "3 C at 1.90–1.99 Å, 0.0 μB", "r²SCAN in the perfect crystal": "4 C at 1.99–2.00 Å, 2.0 μB", "binding_eV": {"r²SCAN": 3.42, "HSE06": 3.85}}, "0": {"r²SCAN at the core": "3 C at 1.90–2.00 Å, 1.0 μB", "r²SCAN in the perfect crystal": "4 C at 2.00–2.01 Å, 3.0 μB", "binding_eV": {"r²SCAN": 2.79, "HSE06": 2.98}}, "−1": {"r²SCAN at the core": "3 C + 1 Si at 1.92–2.44 Å, 0.0 μB", "r²SCAN in the perfect crystal": "4 C at 1.99–2.02 Å, 2.0 μB", "binding_eV": {"r²SCAN": 2.46, "HSE06": 2.62}}, "−2": {"r²SCAN at the core": "3 C + 1 Si at 1.97–2.40 Å, 1.0 μB", "r²SCAN in the perfect crystal": "4 C at 2.01–2.03 Å, 1.0 μB", "binding_eV": {"r²SCAN": 1.7, "HSE06": 1.71}}, "−3": {"r²SCAN at the core": "not calculated", "r²SCAN in the perfect crystal": "4 C at 2.03–2.05 Å, 0.0 μB"}}, "charge_levels": {"about": "Transitions between the charges that count, in eV above the perfect crystal's valence edge, so with no shallow, hydrogen-like ones. HSE06 has only the charges that r²SCAN makes stable in or near its gap, at the core or in the crystal. The core's are given only within the window in which the clean core stays neutral, as judged by the clean array's bands and by opening a bond to trap two carriers.", "r²SCAN": {"crystal's_gap": 2.61, "in_the_perfect_crystal": {"+1/0": 0.02, "0/−1": 0.97, "−1/−2": 1.63, "−2/−3": 2.35}, "window": [0.48, 2.4], "at_the_core": {"+1/0": 0.66, "0/−1": 1.3}, "binding_eV_with_the_Fermi_level_at_the_window's_ends": [2.96, 1.65]}, "HSE06": {"crystal's_gap": 3.14, "in_the_perfect_crystal": {"+1/0": 0.05, "0/−1": 1.23, "−1/−2": 1.87, "−2/−3": 2.77}, "window": [0.6, 2.91], "at_the_core": {"+2/+1": 0.89, "+1/0": 0.92, "0/−1": 1.59, "−1/−2": 2.78}, "binding_eV_with_the_Fermi_level_at_the_window's_ends": [3.59, 1.58]}}, "by_place": {"about": "r²SCAN's binding at each unlike place that it relaxed, with the charge −1 there and in the perfect crystal. The crystal has hexagonal and cubic sites, and the reference is the lower, so a place of the other sort includes their difference.", "columns": ["x from the core's middle (Å)", "y", "the clean site's volume (% over the crystal's)", "nearest atoms", "binding (eV)"], "rows": [[-0.2, 0.6, 11.0, "3 C + 1 Si at 1.92–2.44 Å, with 0 μB, for 2 in the crystal", 2.46], [-2.3, 0.6, 14.5, "3 C + 1 Si at 1.96–2.29 Å, with 0 μB, for 2 in the crystal", 2.44], [0.3, 0.6, 11.1, "3 C + 1 Si at 1.91–2.43 Å, with 0 μB, for 2 in the crystal", 2.39], [1.7, 3.0, -5.3, "4 C at 1.98–2.03 Å, with 0 μB, for 2 in the crystal", 0.07], [5.4, 10.6, 0.2, "4 C at 1.97–2.02 Å", -0.08, "between the dislocations"]]}, "structures_in_r²SCAN": {"about": "Of the main states. Atoms are given in Å from the guest, with z along the line, and at the core y normal to (0001). The crystal's nearest neighbours are 1.89 Å apart. A Löwdin charge depends on its basis, and suits only a comparison of the two places.", "clean_core": {"period_ang": 6.16, "in_6.16_ang_of_line": {"rings_of_3_4_5_or_7_atoms": {"5": 4, "7": 8}, "atoms_without_their_four_usual_neighbours": {"Si bonded to 3 C and 1 Si": 4}}, "shortest_and_longest_bonds_ang": {"Si–C": [1.83, 2.04], "Si–Si": [2.33, 2.33]}, "least_and_greatest_bond_angle_deg": [94, 134]}, "at_the_core": {"ang_from_the_core's_middle": 0.6, "side": "the extra half-plane's (compressed)", "clean_site's_Voronoi_volume_percent_over_the_crystal's": 11.0, "clean_site's_neighbours": {"C": 3, "Si": 1}, "electron's_potential_energy_at_the_clean_site_over_the_far_atoms'_eV": 0.26, "nearest_atoms": "3 C at 1.90–2.00 Å", "ang_off_its_site": 0.22, "host_atoms_that_moved_over_0.3_bonds": 0, "Lowdin_charge_e": 0.98, "moment_added_to_the_cell_muB": 1.0, "guest's_Hirshfeld_moment_muB": 0.28, "atoms": ["Cu 0.00 0.00 0.00", "C 0.66 -0.71 1.64", "C -0.45 -0.72 -1.79", "C 0.20 1.97 -0.22", "Si -2.21 0.05 1.27", "Si 2.50 -0.02 1.28", "Si -2.15 -0.05 -1.81", "Si -0.60 2.50 1.34", "Si 0.29 -2.54 1.38", "C -2.95 -0.71 -0.24", "Si 0.07 -2.51 -1.74", "Si 0.55 0.12 -3.03", "Si -0.64 2.53 -1.74", "Si 1.95 2.51 -0.24", "C -0.75 -3.15 -0.16", "Si 2.62 0.09 -1.93", "C -2.35 1.87 1.32", "Si 0.54 0.12 3.30", "C 3.27 -0.66 -0.30"]}, "in_the_perfect_crystal": {"nearest_atoms": "4 C at 1.99–2.02 Å", "ang_off_its_site": 0.05, "host_atoms_that_moved_over_0.3_bonds": 0, "Lowdin_charge_e": 1.12, "moment_added_to_the_cell_muB": 2.0, "guest's_Hirshfeld_moment_muB": 0.62, "charge_correction_eV": 0.07, "atoms": ["Cu 0.00 0.00 0.00", "C 0.01 1.99 0.00", "C -0.93 -0.75 -1.62", "C -0.93 -0.75 1.62", "C 1.88 -0.74 0.00", "Si -0.87 2.48 -1.52", "Si -0.87 2.48 1.52", "Si 1.76 2.49 0.00", "Si -2.65 -0.05 -1.53", "Si -2.65 -0.05 1.54", "Si 0.00 -0.05 -3.06", "Si 0.00 -0.05 3.06", "Si 2.66 -0.05 -1.53", "Si 2.66 -0.05 1.53", "Si -0.88 -2.58 -1.54", "Si 1.78 -2.58 0.00", "Si -0.88 -2.58 1.54"]}}, "notes_on_the_results": {"doubts": ["With the guest replaced by Si again, the dislocation relaxed up to 0.03 eV below the clean cell in r²SCAN. In every method such a fall is taken off the binding of each state whose core has changed in that way, which the main one's hasn't. A state that is only about halfway there is unsure by the whole fall, and a level includes any difference between its two charges' falls."]}, "run_times": ["r²SCAN relaxation of the host alone in the dipole's cell, with a search for lower electronic states, in our DFT code (896 atoms): 516 s on 32 vCPUs (AMD EPYC).", "a search of a defect's sites and shapes, with the learned potential PET-MAD, 2 runs (896 atoms): 291 to 383 s each on 16 vCPUs (AMD EPYC).", "r²SCAN relaxation of the defect in the dipole's cell, with a search for lower electronic states, in our DFT code, 17 runs (896 atoms): 1,164 to 11,354 s each on 32 vCPUs (AMD EPYC, Intel Xeon).", "relaxations with a learned potential, and not DFT, 12 runs (896 atoms): 7 to 18 s each on one shared H100.", "r²SCAN relaxation of the defect in the dipole's cell, with a search for lower electronic states, in our DFT code, 10 runs (896 atoms): 62 to 249 s each on one H100.", "r²SCAN relaxation of the host after the guest has left, in the dipole's cell, with a search for lower electronic states, in our DFT code, 3 runs (896 atoms): 32 to 35 s each on one H100.", "HSE06 single point of the defect in the dipole's cell, with a search for lower electronic states, in our DFT code, 6 runs (896 atoms): 84 to 126 s each on one H100.", "HSE06 single point of the host alone in the dipole's cell, with a search for lower electronic states, in our DFT code (896 atoms): 58 s on one H200.", "r²SCAN relaxation of carriers that the clean core traps, in the dipole's cell, with a search for lower electronic states, in our DFT code, 2 runs (896 atoms): 600 to 648 s each on 32 vCPUs (AMD EPYC).", "HSE06 single point of carriers that the clean core traps, in the dipole's cell, with a search for lower electronic states, in our DFT code (896 atoms): 62 s on one H200.", "dielectric-dependent r²SCAN hybrid single point of the defect in the dipole's cell, with a search for lower electronic states, in our DFT code (896 atoms): 121 s on one H100.", "dielectric-dependent r²SCAN hybrid single point of the host alone in the dipole's cell, with a search for lower electronic states, in our DFT code (896 atoms): 86 s on one H100.", "r²SCAN relaxation of the host alone in the perfect supercell, with a search for lower electronic states, in our DFT code (896 atoms): 455 s on 32 vCPUs (AMD EPYC).", "r²SCAN relaxation of the defect in the perfect supercell, with a search for lower electronic states, in our DFT code, 13 runs (896 atoms): 853 to 10,188 s each on 32 vCPUs (AMD EPYC, Intel Xeon).", "r²SCAN relaxation of the defect in the perfect supercell, with a search for lower electronic states, in our DFT code, 2 runs (896 atoms): 256 to 258 s each on one H100.", "HSE06 single point of the defect in the perfect supercell, with a search for lower electronic states, in our DFT code, 5 runs (896 atoms): 80 to 167 s each on one H100.", "HSE06 single point of the host alone in the perfect supercell, with a search for lower electronic states, in our DFT code (896 atoms): 61 s on one H200.", "dielectric-dependent r²SCAN hybrid single point of the defect in the perfect supercell, with a search for lower electronic states, in our DFT code (896 atoms): 147 s on one H100.", "dielectric-dependent r²SCAN hybrid single point of the host alone in the perfect supercell, with a search for lower electronic states, in our DFT code (896 atoms): 88 s on one H100."]}